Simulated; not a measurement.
{"formula": "CuGePS", "space_group": "R3m", "property": "point defect", "of": {"defect": "P on S's site"}, "method": {"name": "r²SCAN supercell at one k-point, searched from several starting structures in PBEsol, corrected for its size, and set against HSE06's band edges", "program": "VASP 6.6.1, with our DFT code for the band edges and the permittivity, and pydefect 0.10.1 for the correction", "known_error": "This sort of defect wasn't checked systematically, but donors' levels deeper than 0.1 eV were 0.4 eV from measured ones on average, and anion vacancies' 0.6 eV; formation energies were 0.5 eV off for Schottky and Frenkel pairs, nearly all in halides, and a like calculation of neutral oxygen vacancies was 0.8 eV off; those tests had no host whose gap r²SCAN closes."}, "notes": ["The remaining notes are on the crystal's structure and ground state.", "r²SCAN puts Cu's and Ag's filled d levels too high, so such a compound's gap is typically 0.6 to 1.1 eV too narrow, and can close."], "caution": "Some of these results are doubtful; see the notes after them.", "values": {"host_band_gap_eV": 0.64, "stable_charges": [0, -1], "transition_levels": [{"charges": "0/-1", "above_valence_band_eV": 0.13, "below_conduction_band_eV": 0.51, "kind": "probably a shallow acceptor"}], "formation_energy_with_fermi_level_at_valence_band_top_eV": {"0": 1.03, "-1": 1.16}, "formation_energy_with_fermi_level_in_mid_gap_eV": 0.84, "growth_for_these_energies": {"favours_the_defect": "most", "chemical_potentials_from_elements_at_0_K_eV": {"P": -0.22, "S": -0.82}, "in_equilibrium_with": ["solid CuGe₂P₃ from Alexandria", "solid Cu₂P from Alexandria", "solid CuP₂ from the Materials Project"]}, "opposite_growth": {"chemical_potentials_from_elements_at_0_K_eV": {"P": -0.22, "S": -0.6}, "in_equilibrium_with": ["elemental Ge", "solid GeS₂ from the Materials Project", "solid Cu₅Ge₂S₇ (structure by analogy)"], "adds_to_formation_energy_eV": 0.22}, "unpaired_electrons": {"0": 1, "-1": 0}}, "structure": {"cell": {"a": 3.747, "c": 18.463}, "sites": [["Cu", "3a", 0, 0, 0], ["Ge", "3a", 0, 0, 0.4928], ["P", "3a", 0, 0, 0.8798], ["S", "3a", 0, 0, 0.3731]], "relaxed_in": "r²SCAN", "starting_structure": "a calculated one, made by putting other elements into a structure from the Materials Project or the Crystallography Open Database and relaxing it with the learned potential PET-OMat"}, "ground_state": {"method": "r²SCAN", "program": "our DFT code", "energy_above_hull_meV_per_atom": 0, "magnetic_order": "none"}, "notes_on_the_results": {"notes": ["Charges from +1 to −1 were calculated, in a supercell of 48 atoms whose images lie 9.9 Å apart. There, at one mean-value k-point, away from Γ, VASP relaxed seven defect structures with PBEsol, and then, with r²SCAN, the best at each charge that the defect held. A relaxation stops, often at its first step in the second functional, once it is predicted to gain under 4 meV more in the first or 8 meV in the second, and that gain is counted. One that runs out of steps may have up to 50 meV left. The size correction (after Kumagai and Oba) uses a static permittivity of 11.7 to 13.2 by axis, from our DFT code's perturbation theory with r²SCAN. That functional gives this crystal next to no gap, so the permittivity is a rough one, from a coarse k-mesh that avoids the points of high symmetry.", "Aligned by the mean electrostatic potential, HSE06's valence-band top lies 0.53 eV below r²SCAN's, and its conduction-band bottom 0.06 eV above r²SCAN's, whose gap is 0.06 eV with the supercell's settings. Unless it is said below, a deep level stays put while those edges move, so its depth changes by that edge's shift.", "At a charge of 0 the hole has a wide orbital made of the band's own states, so that hole's energy is counted from the valence-band top, and moves with it from r²SCAN to HSE06.", "At a charge of −1, it has 1 Ge at 2.21 Å and 3 Cu at 2.23 Å, where S had 1 Ge at 2.21 Å and 3 Cu at 2.28 Å. At a charge of 0, with one unpaired electron and 40% of the atoms' spin on three Cu and one P, it has 3 Cu at 2.23 to 2.26 Å and 1 Ge at 2.23 Å, where S had 1 Ge at 2.21 Å and 3 Cu at 2.28 Å.", "Not every starting structure settled in the search for a distortion that traps a hole at a charge of −1, so a lower state at a charge of 0 may have been missed.", "With the Fermi level at the valence-band top, the formation energy is 1.26 eV at a charge of +1. By these runs that charge is never stable, and in a larger cell the defect may not keep it.", "The level (0/−1) is probably shallow, since nearly all of its depth is the correction for the cell's size. Only the nearest neighbours are listed, so longer bonds may be left out."]}, "run_times": {"this_property": ["Our DFT code, r²SCAN single point, 2 runs (4 atoms): 5 s (108 k-points) and 19 s (2,916 k-points) on 4 vCPUs (AMD EPYC).", "Our DFT code, HSE06 single point with band energies, 2 runs (4 atoms, 196 k-points): 21 s (bands at 1 k-point) and 25 s (bands at 3 k-points) on 16 vCPUs (AMD EPYC).", "Our DFT code, HSE06 single point (4 atoms, 196 k-points): 13 s on 16 vCPUs (AMD EPYC).", "Our DFT code, r²SCAN single point with band energies (4 atoms, 256 k-points, bands at 4 k-points): 6 s on 4 vCPUs (AMD EPYC).", "Our DFT code, r²SCAN DFPT permittivity and Born charges with their ground state (4 atoms, 108 k-points): 81 s on 4 vCPUs (AMD EPYC).", "Our DFT code, r²SCAN DFPT Γ-point phonons with their ground state (4 atoms, 108 k-points): 3.5 min on 4 vCPUs (AMD EPYC).", "pydefect, finite-size charge corrections, 7 runs: 2 to 3 s each on 4 vCPUs, summing to 19 s.", "Its runs, timed or not, include those on the perfect crystal, and any on an element, but not those behind its hull of competing phases."]}}